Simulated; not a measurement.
{"formula": "Zr3ZnAl2", "space_group": "P4/mmm", "property": "electric field gradients and quadrupole couplings", "method": {"name": "r²SCAN", "program": "dft", "known_error": "In our tests on 74 crystals, 83 quadrupole couplings of various elements lay typically 10% from the measured ones, and within 25% four times in five, though small ones can be far off."}, "notes": ["The gradients are for atoms at rest. Vzz is the tensor's principal value of largest size. A coupling is the size of eQVzz/h, for the isotope's tabulated quadrupole moment Q (Stone, IAEA, INDC(NDS)-0833, 2021). A site's number counts its element's sites in the structure's order."], "caution": "Some of these results are doubtful; see the notes after them.", "structure": {"cell": {"a": 3.048, "c": 12.214}, "sites": [["Zr", "1a", 0, 0, 0], ["Zr", "2g", 0, 0, 0.3384], ["Zn", "1d", 0.5, 0.5, 0.5], ["Al", "2h", 0.5, 0.5, 0.1701]], "relaxed_in": "r²SCAN", "starting_structure": "a calculated one from the Alexandria database"}, "values": {"sites": {"Zr1": {"Vzz_1e21_V_per_m2": 4.22, "asymmetry": 0.0, "isotope": "91Zr", "quadrupole_coupling_size_MHz": 17.9, "highest_NQR_line_MHz": 5.38}, "Zr2": {"Vzz_1e21_V_per_m2": 2.09, "asymmetry": 0.0, "isotope": "91Zr", "quadrupole_coupling_size_MHz": 8.9, "highest_NQR_line_MHz": 2.67}, "Zn": {"Vzz_1e21_V_per_m2": -3.63, "asymmetry": 0.0, "isotope": "67Zn", "quadrupole_coupling_size_MHz": 10.7, "highest_NQR_line_MHz": 3.21}, "Al": {"Vzz_1e21_V_per_m2": -2.64, "asymmetry": 0.0, "Vzz_axis": "along c", "isotope": "27Al", "quadrupole_coupling_size_MHz": 9.36, "highest_NQR_line_MHz": 2.81}}}, "ground_state": {"method": "r²SCAN", "program": "dft", "energy_above_hull_meV_per_atom": 74, "magnetic_order": "none"}, "notes_on_the_results": {"notes": ["By Löwdin's projections, Al's p orbital along the axis of Vzz holds 0.93 electrons, and the two across it 0.74 each on average. These counts move charge from anions to cations, so they compare only between sites with like neighbours, and to about 0.03 electron. In our tests an imbalance of under 0.2 electron followed the gradient poorly.", "At Zr1, Zr2 and Zn, a coarser mesh of k-points may change the gradient by up to a quarter, or by 0.04 × 10²¹ V/m² where it is small."]}, "run_times": {"this_property": ["r²SCAN single point with electric field gradients (6 atoms, 3,528 k-points): 9 s on 16 vCPUs (AMD EPYC).", "r²SCAN single point with electric field gradients (6 atoms, 1,734 k-points): 12 s on 4 vCPUs (AMD EPYC).", "r²SCAN single point (6 atoms, 768 k-points): 9 s on 4 vCPUs (AMD EPYC).", "Together these used 3.8 vCPU-minutes."]}}